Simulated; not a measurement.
{"title": "H₂O breaking the last Si–Si back bond of (*Si)Si(OH)₃, on Si(100)-(2×1), with one H on each dimer atom (after 2 H₂O)", "sort": "cleavage of the last back bond", "process": "chemical etching, by neutral molecules or atoms in a vacuum, with no ions, light or solvent", "equation": "(*Si)Si(OH)₃ + H₂O(g) → *SiH + Si(OH)₄(g)", "notation": "A star marks an atom that is bound to the rest of the solid, a dot a dangling bond, and (g) one molecule or atom in the gas.", "surface": "Si(100)-(2×1), with one H on each dimer atom. On the reacting Si atom, OH took the place of H. The surface had already been through (*Si)₂(*SiH)Si(OH) + H₂O(g) → (*Si)₂Si(OH)₂ + *SiH₂. Then came (*Si)₂Si(OH)₂ + H₂O(g) → (*Si)Si(OH)₃ + *SiH. Each earlier step gave the lowest such product that a search found, whatever its barrier.", "molecules": ["H₂O, water"], "series": [{"series": "A molecule breaks one of a surface atom's bonds (the proton's relay: none; the surface: Si(100)-(2×1), with one H on each dimer atom; the site: 1; the bond: to *Si (a back bond); the atom's end groups: (OH)₃; the atom's bonds to the solid: 1; the earlier steps: 2 × H₂O)", "what_changes": "the etchant", "here": "H₂O"}, {"series": "A molecule breaks one of a surface atom's bonds (the etchant: H₂O; the surface: Si(100)-(2×1), with one H on each dimer atom; the site: 1; the bond: to *Si (a back bond); the atom's end groups: (OH)₃; the atom's bonds to the solid: 1; the earlier steps: 2 × H₂O)", "what_changes": "the proton's relay", "here": "none"}, {"series": "A molecule breaks one of a surface atom's bonds (the etchant: H₂O; the proton's relay: none; the atom's end groups: (OH)₃; the atom's bonds to the solid: 1; the earlier steps: 2 × H₂O; the kind of bond: one to the solid)", "what_changes": "the surface and its site", "here": "Si(100)-(2×1), with one H on each dimer atom; site 1; (*Si)Si(OH)₃; bond to *Si (a back bond)"}, {"series": "A molecule breaks one of a surface atom's bonds (the etchant: H₂O; the proton's relay: none; the surface: Si(100)-(2×1), with one H on each dimer atom; the site: 1; the atom's end groups at first: (OH); the kind of bond: one to the solid; the earlier steps' gas: H₂O)", "what_changes": "the number of earlier steps on that atom, and where an atom has unlike bonds the one that breaks", "here": "2, (*Si)Si(OH)₃, bond to *Si (a back bond)"}], "method": {"slab": "The slab was cut from the bulk crystal, with 7 atomic layers and an H-capped back. The lowest 2 layers and their H are held. For this record DFT relaxed all but the 32 held atoms of the slab's 87 (Si₅₆H₂₈O₃), in a periodic cell of 10.87 by 10.87 Å at 90° (1.18 nm²) that is 27.5 Å high.", "dft": "Plane-wave PAW DFT, with a cutoff of 540 eV (around which the plane waves fade out), a 2×2 mesh of k-points shifted from Γ by 0.5 and 0.5 of a step, Gaussian smearing of 0.01 eV and a dipole correction. Each gas is one molecule in a box, at the same cutoff. Structures were converged on r²SCAN+rVV10's own forces, to 0.03 eV/Å unless a doubt says otherwise, by our optimiser, in which a learned potential only chooses the next point. Each energy is then a single point with a search for lower electronic states, magnetic ones included. The values in HSE06-D3(BJ), rev-vdW-DF2, RPBE and ωB97M-V are such single points on r²SCAN+rVV10's structures, and not those methods' own minima or saddles. RPBE has no dispersion term, so can put a state that dispersion binds, as it does a large adsorbed molecule, far too high.", "search": "Paths were searched with the potential PET-MAD (PET-MAD-S 1.6, learned from r²SCAN without spin), with D3(BJ) added. From 1 choice of reacting atoms it relaxed 134 poses with the bonds half made, tried to climb from 25 of them to saddles, and drove the bonds from 10 other starts, and found 14 paths, repeats included. 6 of the lowest paths were then tried in DFT. The record gives one that runs downhill from the gas if there is one, and otherwise the lowest, preferring those without side reactions. Each saddle has a negative curvature in DFT, and was followed down on both sides. A lower path, or another reaction altogether, may exist. Any barrier between the gas and the path's start wasn't searched for in DFT. Beside those counts, a second search from 36 new starts, with another learned potential, offered DFT no further path. The lowest product was also sought by a second search, from new starts.", "clusters": "A value “on a cluster” is the slab's in ωB97M-V, plus the named method's less ωB97M-V's on H14O4Si5, which is cut from each structure around the reacting atoms, with H on its 8 cut bonds. A gas is its own cluster. Those runs are the DFT code's, all-electron and scalar-relativistic, with the functionals in x2c-TZVPPall with added diffuse functions, and with no counterpoise correction. CCSD(T) is on restricted Hartree–Fock orbitals, with a frozen core and frozen natural orbitals, in x2c-TZVPPall, and MP2 adds the step to x2c-QZVPPall with diffuse functions, without extrapolating. Whatever the cluster leaves out, such as most of a molecule's binding by dispersion, stays the hybrid's. As a test of the cut, the change from r²SCAN+rVV10 to ωB97M-V in the barrier differs by 0.09 eV between cluster and slab, or 7% of that value.", "zero_point_terms": "They are harmonic, from the vibrations of 15 atoms at and around the reacting bonds, with all the others held.", "warnings": "The optimiser's points go through the program's interface for dynamics, which can warn of a trajectory's energy whenever the search jumps to an unrelated structure. A real change of electronic state at a given structure shows against its single point, and is then listed as a doubt."}, "known_errors": ["Where 17 saddles from the same search were set against experiments, mostly for small molecules on silicon and metals, r²SCAN+rVV10's energy from the gas was off by 0.38 eV on average (70% of their mean size), and too low in 16. Against seven measured activation energies of eliminations from silanes, halodisilanes and germanes in the gas, r²SCAN+rVV10 with zero-point terms was off by 0.18 eV on average (8%), and missed our mark on the changes between like reactions (0.28 eV off, or about 100% of their mean size). On those molecules ωB97M-V (7%) and CCSD(T) (5%) met our marks. The highest step of one atom's removal didn't predict the measured activation energies of eight whole etches of Si and SiO₂, and missed our mark. Three of those, all by halogens or their atoms, had a stage for which no path to a stable product was found, and the other five were off by 0.8 eV on average (about 80%).", "In a random 44 steps with a whole barrier, a harder search from another seed moved that by a mean 0.04 eV (3%), and lowered no highest saddle by over 0.05 eV, but in two it found only a barrier 0.3 or 0.5 eV (5 or 48%) higher. Of eight with a partial or stray path, it lowered one by 1.05 eV (75% of those barriers' mean). Of 11 with no barrier, it gave a saddle in one. ", "Energies are electronic ones, extrapolated to no smearing, with no zero-point, thermal or entropy terms and no spin–orbit coupling. They hold for this slab and coverage, and the slab's size wasn't varied for this case.", "A surface that earlier steps prepared may not be in its lowest form. ", "The earlier steps leave the group in a pit, where its neighbours' new atoms can press on it, and its leaving relieves that strain. "], "doubts": ["This is the flat monohydride, whereas a wafer that was last cleaned in HF is rougher and richer in H.", "Some of these results are doubtful; see the notes after them."], "reacting_bonds": {"mechanism_searched": "The reacting Si atom gains OH, and the Si atom from which it parts gains H.", "site_and_mechanism": "directly", "bonds_to_form": ["Si49–O88", "Si48–H89"], "bonds_to_break": ["O88–H89", "Si49–Si48"]}, "outcome": "One saddle was found on the path.", "values": [{"quantity": "barrier", "definition": "The energy of the saddle less that of the adsorbed complex. The path itself starts 0.59 eV above the latter, and no barrier between those two was calculated.", "eV": {"r²SCAN+rVV10": 1.38, "CCSD(T) on a cluster": 1.59, "HSE06-D3(BJ)": 1.39, "rev-vdW-DF2": 1.39, "RPBE": 1.43, "ωB97M-V": 1.51}, "agreement": "The slab's 4 methods with dispersion span 0.13 eV, or 9% of r²SCAN+rVV10's value.", "zero_point_term_to_add_eV": {"r²SCAN+rVV10": 0.01}}, {"quantity": "saddle's energy from the gas", "definition": "The energy of the saddle less that of the reactants apart. It's negative where the saddle lies below the gas's level.", "eV": {"r²SCAN+rVV10": 0.91, "CCSD(T) on a cluster": 1.17, "HSE06-D3(BJ)": 0.96, "rev-vdW-DF2": 0.98, "RPBE": 1.27, "ωB97M-V": 1.07}, "agreement": "The slab's 4 methods with dispersion agree on the sign, and span 0.16 eV, or 18% of r²SCAN+rVV10's value. RPBE, without dispersion, has the same sign as r²SCAN+rVV10.", "zero_point_term_to_add_eV": {"r²SCAN+rVV10": 0.11}}, {"quantity": "reverse barrier", "definition": "The energy of the saddle less that of the path's end.", "eV": {"r²SCAN+rVV10": 2.4, "CCSD(T) on a cluster": 2.65, "HSE06-D3(BJ)": 2.29, "rev-vdW-DF2": 2.31, "RPBE": 2.55, "ωB97M-V": 2.58}, "agreement": "The slab's 4 methods with dispersion span 0.29 eV, or 12% of r²SCAN+rVV10's value.", "zero_point_term_to_add_eV": {"r²SCAN+rVV10": 0.11}}, {"quantity": "adsorption energy", "definition": "The energy of the adsorbed complex less that of the reactants apart. It's negative where the gas binds, before it reacts. Only places near the reacting sites were searched.", "eV": {"r²SCAN+rVV10": -0.47, "CCSD(T) on a cluster": -0.42, "HSE06-D3(BJ)": -0.42, "rev-vdW-DF2": -0.42, "RPBE": -0.16, "ωB97M-V": -0.43}, "agreement": "The slab's 4 methods with dispersion agree on the sign, and span 0.05 eV, or 11% of r²SCAN+rVV10's value. RPBE, without dispersion, has the same sign as r²SCAN+rVV10.", "zero_point_term_to_add_eV": {"r²SCAN+rVV10": 0.1}}, {"quantity": "reaction energy", "definition": "The energy of the products apart less that of the reactants apart. It's negative where the step releases energy. The surface after was relaxed from this path's end, and may not be in its lowest form.", "eV": {"r²SCAN+rVV10": -1.1, "CCSD(T) on a cluster": -1.1, "HSE06-D3(BJ)": -0.88, "rev-vdW-DF2": -0.99, "RPBE": -1.63, "ωB97M-V": -1.09}, "agreement": "The slab's 4 methods with dispersion agree on the sign, and span 0.22 eV, or 20% of r²SCAN+rVV10's value. RPBE, without dispersion, has the same sign as r²SCAN+rVV10.", "zero_point_term_to_add_eV": {"r²SCAN+rVV10": -0.01}}, {"quantity": "reaction energy before anything leaves", "definition": "The energy of the path's end less that of the reactants apart.", "eV": {"r²SCAN+rVV10": -1.49, "CCSD(T) on a cluster": -1.49, "HSE06-D3(BJ)": -1.33, "rev-vdW-DF2": -1.33, "RPBE": -1.28, "ωB97M-V": -1.51}, "agreement": "The slab's 4 methods with dispersion agree on the sign, and span 0.18 eV, or 12% of r²SCAN+rVV10's value. RPBE, without dispersion, has the same sign as r²SCAN+rVV10.", "zero_point_term_to_add_eV": {"r²SCAN+rVV10": 0.0}}, {"quantity": "desorption energy of what leaves", "definition": "The energy of the products apart less that of the path's end. It includes the surface's relaxation afterwards, and no barrier to it was searched for.", "eV": {"r²SCAN+rVV10": 0.39, "CCSD(T) on a cluster": 0.39, "HSE06-D3(BJ)": 0.44, "rev-vdW-DF2": 0.34, "RPBE": -0.35, "ωB97M-V": 0.41}, "agreement": "The slab's 4 methods with dispersion agree on the sign, and span 0.10 eV, or 26% of r²SCAN+rVV10's value. RPBE, without dispersion, has the opposite sign to r²SCAN+rVV10.", "zero_point_term_to_add_eV": {"r²SCAN+rVV10": -0.01}}], "rate_constants": {"about": "log₁₀ of rates in s⁻¹ over one saddle at one site, by harmonic transition-state theory. Each takes its method's energies, and r²SCAN+rVV10's quantum vibrations of the atoms that the zero-point terms cover, with those under 50 cm⁻¹ raised to that. The spread is that of the methods with dispersion. It isn't the whole error, since tunnelling, other paths, anharmonic motion and the other atoms' entropy are left out. None is given where a barrier is too low for the theory, or from a molecule that the method binds by under 3kT. They haven't been checked against measurements, and aren't rates of growth or etching.", "tables": [{"of": "From the gas over the saddle. It's for a free site and an ideal gas at 1 Torr, and holds while adsorbed molecules mostly desorb again. None is given where they would mostly fill the site.", "rates": [{"celsius": 25, "log10_per_second": {"r²SCAN+rVV10": -14.9, "CCSD(T) on a cluster": -19.2, "HSE06-D3(BJ)": -15.8, "rev-vdW-DF2": -16.0, "RPBE": -21.0, "ωB97M-V": -17.7}, "spread_in_decades": 4.3}, {"celsius": 250, "log10_per_second": {"r²SCAN+rVV10": -7.7, "CCSD(T) on a cluster": -10.2, "HSE06-D3(BJ)": -8.2, "rev-vdW-DF2": -8.3, "RPBE": -11.2, "ωB97M-V": -9.3}, "spread_in_decades": 2.5}, {"celsius": 600, "log10_per_second": {"r²SCAN+rVV10": -3.8, "CCSD(T) on a cluster": -5.3, "HSE06-D3(BJ)": -4.1, "rev-vdW-DF2": -4.2, "RPBE": -5.9, "ωB97M-V": -4.7}, "spread_in_decades": 1.5}]}, {"of": "From the adsorbed complex over the saddle. The molecule can desorb instead, so this doesn't rank gases by how readily they react.", "rates": [{"celsius": 25, "log10_per_second": {"r²SCAN+rVV10": -11.6, "CCSD(T) on a cluster": -15.0, "HSE06-D3(BJ)": -11.6, "rev-vdW-DF2": -11.7, "RPBE": null, "ωB97M-V": -13.6}, "spread_in_decades": 3.4}, {"celsius": 250, "log10_per_second": {"r²SCAN+rVV10": -1.5, "CCSD(T) on a cluster": -3.5, "HSE06-D3(BJ)": -1.6, "rev-vdW-DF2": -1.6, "RPBE": null, "ωB97M-V": -2.7}, "spread_in_decades": 2.0}, {"celsius": 600, "log10_per_second": {"r²SCAN+rVV10": 3.8, "CCSD(T) on a cluster": 2.6, "HSE06-D3(BJ)": 3.8, "rev-vdW-DF2": 3.7, "RPBE": null, "ωB97M-V": 3.1}, "spread_in_decades": 1.2}]}, {"of": "Backwards from the path's end over the saddle. The molecule can desorb instead, so this doesn't rank gases by how readily they react.", "rates": [{"celsius": 25, "log10_per_second": {"r²SCAN+rVV10": -31.0, "CCSD(T) on a cluster": -35.3, "HSE06-D3(BJ)": -29.1, "rev-vdW-DF2": -29.5, "RPBE": null, "ωB97M-V": -34.1}, "spread_in_decades": 6.2}, {"celsius": 250, "log10_per_second": {"r²SCAN+rVV10": -12.9, "CCSD(T) on a cluster": -15.4, "HSE06-D3(BJ)": -11.8, "rev-vdW-DF2": -12.0, "RPBE": null, "ωB97M-V": -14.7}, "spread_in_decades": 3.6}, {"celsius": 600, "log10_per_second": {"r²SCAN+rVV10": -3.3, "CCSD(T) on a cluster": -4.8, "HSE06-D3(BJ)": -2.7, "rev-vdW-DF2": -2.8, "RPBE": null, "ωB97M-V": -4.4}, "spread_in_decades": 2.1}]}]}, "notes": ["A separate search over sites and conformers found no product of this equation alone that lies more than 0.05 eV below this path's.", "HSE06-D3(BJ)'s values are less sure, since the program warned of the saddle (dispersion reference change)."], "states": {"about": "All of these are r²SCAN+rVV10's, unless a key names another method. An atom's number is its place in the cell, and a bonded neighbour is any atom within about 1.3 times the sum of the covalent radii, which at a saddle can be a mere contact. Energies count from the surface before the step, with any arriving gas far away. An imaginary wavenumber is from DFT's curvature along a direction that the optimiser's model gave, so its size is a lower limit. Stiff vibrations are the harmonic ones above 1300 cm⁻¹, of the atoms around the reacting bonds alone. Bader's charges are left out where their basins were doubtful, and on a slab with covalent bonds between like atoms, where their signs can mislead. Löwdin's are on another scale, and are too positive by the electrons that their orbitals miss, as their mean shows. A slab's gap and edges are those of the whole thin slab at its k-points, surface states and underside included, so they aren't the material's own. Those points omit Γ, so they can overstate even the slab's gap, and serve only to compare states. Where a molecule has no bound empty level, its LUMO is a state of its box. The dipole is the whole cell's, and is positive where its positive end is on top.", "in_order": [{"state": "the surface before the step", "is": "a minimum", "lengths_Å": {"Si49–Si48": 2.36}, "stiff_vibrations_per_cm": [2129, 3738, 3748, 3839], "bonded_neighbours_Å": {"Si48": "Si49 2.36, Si56 2.36, Si33 2.37, Si36 2.38", "Si49": "O82 1.63, O85 1.64, O80 1.64, Si48 2.36"}, "loewdin_charges_e": {"Si48": -0.09, "Si49": 1.49, "mean of all atoms": 0.04}, "gap_eV": {"r²SCAN+rVV10": 1.79, "HSE06-D3(BJ)": 2.23}, "band_edges_from_the_vacuum_eV": {"r²SCAN+rVV10": {"highest_filled": -5.3, "lowest_empty": -3.51}, "HSE06-D3(BJ)": {"highest_filled": -5.57, "lowest_empty": -3.34}}, "dipole_e_Å": 0.0}, {"state": "the arriving gas", "is": "a molecule of H₂O", "lengths_Å": {"O88–H89": 0.96}, "stiff_vibrations_per_cm": [1642, 3811, 3913], "bonded_neighbours_Å": {"O88": "H89 0.96, H90 0.96", "H89": "O88 0.96"}, "loewdin_charges_e": {"O88": -0.73, "H89": 0.43, "mean of all atoms": 0.04}, "homo_lumo_gap_eV": {"r²SCAN+rVV10": 7.22, "HSE06-D3(BJ)": 7.97}}, {"state": "the adsorbed complex", "is": "a minimum off the path, the lowest that was found with the gas whole, which may lie at another site", "energy_eV": -0.47, "lengths_Å": {"O88–H89": 0.97, "O88–H84": 1.8, "H89–O85": 2.05}, "stiff_vibrations_per_cm": [1626, 2127, 3456, 3678, 3705, 3842, 3855], "bonded_neighbours_Å": {"H84": "O82 0.98", "O85": "H87 0.97, Si49 1.66", "O88": "H90 0.96, H89 0.97", "H89": "O88 0.97"}, "loewdin_charges_e": {"H84": 0.41, "O85": -0.76, "O88": -0.7, "H89": 0.41, "mean of all atoms": 0.04}, "gap_eV": {"r²SCAN+rVV10": 1.79, "HSE06-D3(BJ)": 2.23}, "dipole_e_Å": -0.06}, {"state": "the path's start", "is": "a minimum", "energy_eV": 0.12, "lengths_Å": {"Si49–O88": 3.04, "Si48–H89": 3.57, "O88–H89": 0.97, "Si49–Si48": 2.4}}, {"state": "the saddle", "is": "a saddle", "energy_eV": 0.91, "lengths_Å": {"Si49–O88": 1.86, "Si48–H89": 2.86, "O88–H89": 0.98, "Si49–Si48": 2.85}, "angles_deg": {"H89–O88–Si49": 119, "Si48–Si49–O88": 74, "O88–H89–Si48": 86, "Si49–Si48–H89": 52}, "imaginary_wavenumber_per_cm": 65, "stiff_vibrations_per_cm": [1524, 2144, 3421, 3656, 3697, 3748, 3888], "bonded_neighbours_Å": {"Si48": "Si56 2.36, Si36 2.40, Si33 2.40, Si49 2.85", "Si49": "O80 1.63, O85 1.64, O82 1.66, O88 1.86, Si48 2.85", "O88": "H90 0.97, H89 0.98, Si49 1.86", "H89": "O88 0.98"}, "loewdin_charges_e": {"Si48": -0.25, "Si49": 1.66, "O88": -0.56, "H89": 0.41, "mean of all atoms": 0.04}, "gap_eV": {"r²SCAN+rVV10": 1.49, "HSE06-D3(BJ)": 1.92}, "dipole_e_Å": 0.11}, {"state": "the path's end", "is": "a minimum", "energy_eV": -1.49, "lengths_Å": {"Si49–O88": 1.64, "Si48–H89": 1.48, "O88–H89": 2.94, "Si49–Si48": 4.18}, "stiff_vibrations_per_cm": [2150, 2222, 3767, 3822, 3841, 3899], "bonded_neighbours_Å": {"Si48": "H89 1.48, Si56 2.34, Si36 2.35, Si33 2.37", "Si49": "O80 1.62, O82 1.63, O85 1.63, O88 1.64", "O88": "H90 0.96, Si49 1.64", "H89": "Si48 1.48"}, "loewdin_charges_e": {"Si48": 0.15, "Si49": 1.84, "O88": -0.78, "H89": -0.07, "mean of all atoms": 0.04}, "gap_eV": {"r²SCAN+rVV10": 1.83, "HSE06-D3(BJ)": 2.27}, "dipole_e_Å": -0.06}, {"state": "the surface after the step", "is": "a minimum", "lengths_Å": {"Si48–H89": 1.48}, "stiff_vibrations_per_cm": [2162, 2203], "bonded_neighbours_Å": {"Si48": "H89 1.48, Si56 2.34, Si36 2.35, Si33 2.37", "H89": "Si48 1.48"}, "loewdin_charges_e": {"Si48": 0.13, "H89": -0.06, "mean of all atoms": 0.04}, "gap_eV": {"r²SCAN+rVV10": 1.83, "HSE06-D3(BJ)": 2.27}, "band_edges_from_the_vacuum_eV": {"r²SCAN+rVV10": {"highest_filled": -5.27, "lowest_empty": -3.44}, "HSE06-D3(BJ)": {"highest_filled": -5.52, "lowest_empty": -3.24}}, "dipole_e_Å": 0.03}, {"state": "the leaving gas", "is": "a molecule of SiH₄O₄", "lengths_Å": {"Si49–O88": 1.63}, "stiff_vibrations_per_cm": [3884, 3885, 3887, 3888], "bonded_neighbours_Å": {"Si49": "O85 1.63, O88 1.63, O82 1.63, O80 1.63", "O88": "H90 0.96, Si49 1.63"}, "loewdin_charges_e": {"Si49": 1.87, "O88": -0.79, "mean of all atoms": 0.05}, "homo_lumo_gap_eV": {"r²SCAN+rVV10": 7.24, "HSE06-D3(BJ)": 7.96}}]}, "structures": {"about": "Positions in Å of the reacting groups and the atoms that hold them, with the vacuum along +z. The minima and saddles are r²SCAN+rVV10's. The slab is periodic in its plane, so two bonded atoms may be printed a cell apart.", "the path's start": "Si33 0.00 5.41 12.57; Si36 2.75 2.80 12.40; Si48 1.36 3.98 13.95; Si49 2.30 4.92 15.95; Si56 0.42 2.07 14.95; O80 1.65 6.43 16.13; H81 2.19 7.07 16.60; O82 1.78 3.95 17.19; H84 2.48 3.65 17.78; O85 3.91 4.94 16.31; H87 4.50 5.44 15.75; O88 -0.70 4.89 16.40; H89 -0.31 5.75 16.56; H90 -0.21 4.30 16.99", "the saddle": "Si33 0.01 5.37 12.52; Si36 2.71 2.85 12.43; Si48 1.40 4.09 14.01; Si49 1.55 4.93 16.73; Si56 0.44 2.13 14.91; O80 2.19 6.42 16.53; H81 2.70 6.54 15.72; O82 0.89 4.98 18.25; H84 1.41 4.53 18.92; O85 2.52 3.64 16.98; H87 3.15 3.42 16.28; O88 -0.23 5.13 16.24; H89 -0.46 5.69 15.47; H90 -0.75 5.39 17.02", "the path's end": "Si33 -0.03 5.43 12.48; Si36 2.74 2.75 12.30; Si48 1.32 3.95 13.74; Si49 1.32 5.81 17.49; Si56 0.47 2.14 14.95; O80 2.24 6.96 16.81; H81 2.81 6.68 16.09; O82 0.87 6.50 18.89; H84 0.39 5.96 19.51; O85 2.17 4.43 17.65; H87 1.71 3.62 17.40; O88 0.01 5.38 16.59; H89 2.16 4.72 14.69; H90 -0.74 5.97 16.60"}, "notes_on_the_results": {"doubts": ["The path's start lies 0.59 eV above the adsorbed complex. No path up to it was converged, so a higher saddle may lie there."]}, "run_times": ["relaxations with the learned potential PET-MAD and D3(BJ), 2 runs (81 to 87 atoms): 64 to 280 s each on 8 vCPUs (AMD EPYC).", "r²SCAN+rVV10 relaxation, with the learned potential PET-MAD choosing the steps, 19 runs (81 to 90 atoms): 27 to 156 s each on 16 vCPUs (AMD EPYC, Intel Xeon, Intel Xeon 6975P-C, Intel Xeon Platinum 8488C).", "r²SCAN+rVV10 single point, with a search for lower electronic states, 22 runs (81 to 90 atoms): 47 to 179 s each on 16 vCPUs (AMD EPYC, AMD EPYC 9755, AMD EPYC 9R45, Intel Xeon, Intel Xeon 6975P-C).", "search for the lowest product with the learned potential PET-MAD and D3(BJ), 3 runs (84 to 90 atoms): 170 to 268 s each on 16 vCPUs (AMD EPYC).", "r²SCAN+rVV10 relaxation of a molecule in the DFT code, with the learned potential PET-MAD choosing the steps, 3 runs (3 to 9 atoms): 9 to 35 s each on 8 vCPUs (AMD EPYC, Intel Xeon).", "r²SCAN+rVV10 single point of a molecule in the DFT code, with a search for lower electronic states, 3 runs (3 to 9 atoms): 13 to 55 s each on 8 vCPUs (AMD EPYC, Intel Xeon).", "search for the step's paths with the learned potential PET-MAD and D3(BJ) (90 atoms): 4,193 s on 16 vCPUs (Intel Xeon).", "starts for a second search with the learned potential PET-MAD and D3(BJ) (90 atoms): 286 s on 8 vCPUs (AMD EPYC).", "searches for saddles and their ends with a learned potential, and not DFT (90 atoms): 32 s on one shared H100.", "r²SCAN+rVV10 search for saddles and their ends in the DFT code, with the learned potential PET-MAD choosing the steps (90 atoms): 1,279 s on 16 vCPUs (Intel Xeon).", "first guesses at the step's saddles with the learned potential PET-MAD and D3(BJ) (90 atoms): 346 s on 16 vCPUs (AMD EPYC).", "relaxations with a learned potential, and not DFT (81 atoms): 18 s on one shared H100.", "checks of the proposed structures with the learned potential PET-MAD and D3(BJ) (90 atoms): 53 s on 8 vCPUs (AMD EPYC).", "rev-vdW-DF2 single point of a molecule in the DFT code, with a search for lower electronic states, 2 runs (3 to 9 atoms): 9 to 14 s each on 8 vCPUs (AMD EPYC).", "RPBE single point of a molecule in the DFT code, with a search for lower electronic states, 2 runs (3 to 9 atoms): 6 to 7 s each on 8 vCPUs (AMD EPYC).", "HSE06-D3(BJ) single point of a molecule in the DFT code, with a search for lower electronic states, 2 runs (3 to 9 atoms): 11 to 20 s each on 8 vCPUs (AMD EPYC).", "ωB97M-V single point of a molecule in the DFT code, with a search for lower electronic states, 2 runs (3 to 9 atoms): 30 to 46 s each on 8 vCPUs (AMD EPYC).", "rev-vdW-DF2 single point, with a search for lower electronic states (87 atoms): 49 s on 16 vCPUs (Intel Xeon).", "RPBE single point, with a search for lower electronic states (87 atoms): 104 s on 16 vCPUs (Intel Xeon).", "HSE06-D3(BJ) single point, with a search for lower electronic states (87 atoms): 331 s on 16 vCPUs (Intel Xeon).", "ωB97M-V single point, with a search for lower electronic states (87 atoms): 2,728 s on 16 vCPUs (Intel Xeon).", "rev-vdW-DF2 single points on 4 structures in the DFT code, with a search for lower electronic states (90 atoms): 391 s on 16 vCPUs (AMD EPYC 9755).", "RPBE single points on 4 structures in the DFT code, with a search for lower electronic states (90 atoms): 485 s on 16 vCPUs (Intel Xeon).", "HSE06-D3(BJ) single points on 4 structures in the DFT code, with a search for lower electronic states (90 atoms): 1,068 s on 16 vCPUs (AMD EPYC).", "ωB97M-V single points on 4 structures in the DFT code, with a search for lower electronic states (90 atoms): 6,239 s on 16 vCPUs (AMD EPYC).", "r²SCAN+rVV10 force constants by finite differences in the DFT code, 5 runs (81 to 90 atoms): 403 to 1,097 s each on 16 vCPUs (AMD EPYC, Intel Xeon).", "r²SCAN+rVV10 force constants by finite differences in the DFT code, 2 runs (3 to 9 atoms): 32 to 176 s each on 8 vCPUs (AMD EPYC).", "single points of a molecule or a capped cluster in HSE06-D3(BJ), ωB97M-V, r²SCAN+rVV10, in a triple-zeta basis, in the DFT code, 7 runs (3 to 23 atoms): 2 to 42 s each on 8 vCPUs (AMD EPYC, AMD EPYC 9755).", "CCSD(T) of a molecule or a capped cluster in a triple-zeta basis, with MP2 in a quadruple-zeta one, in the DFT code, 4 runs (20 to 23 atoms): 126 to 444 s each on 16 vCPUs (AMD EPYC, Intel Xeon, Intel Xeon 6975P-C).", "CCSD(T) of a molecule or a capped cluster in a triple-zeta basis, with MP2 in a quadruple-zeta one, in the DFT code, 3 runs (3 to 14 atoms): 3 to 71 s each on 8 vCPUs (AMD EPYC, AMD EPYC 9755)."]}